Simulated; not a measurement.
{"title": "A matched pair for the selective deposition of HfO₂: Hf(MeCp)₂Me(OMe), with no inhibitor, on Cu(111) and on bare HfO₂", "precursor": "Hf(MeCp)₂Me(OMe) [methoxo(methyl)bis(methylcyclopentadienyl)hafnium]", "series": ["Selective deposition: each precursor, with no inhibitor, on two surfaces. The first is bare Cu(111), and the second is bare amorphous HfO₂", "Selective deposition: Hf(MeCp)₂Me(OMe) [methoxo(methyl)bis(methylcyclopentadienyl)hafnium], with no inhibitor, on two surfaces. The first is bare Cu(111), and the second is each member in turn"], "method": "Plane-wave PAW DFT, on periodic slabs. Learned potentials quenched any glass and proposed the poses and paths, and r²SCAN+rVV10 refined the lowest, so it gives the structures, bond lengths and charges. The other functionals' energies are single points on those structures, with hybrids only where the slab has a gap. A lower pose or path may exist, and only a few sorts of first reaction were searched.", "known_errors": "Such calculations failed our test of whether they predict a measured selectivity. A kinetic rule, which we fixed beforehand, turned their energies into a call of growth on one surface, on the other, or with no selectivity. It was right for 22 of 50 published cases (44%), where always saying “no selectivity” is right for 25. Of the 25 selective cases it got 6 and had 3 backwards, and it called 9 of the other 25 selective. Where all the functionals agreed it was right for 19 of 38. On 24 further cases it got 11, as does that same guess. This tests the slabs, the energies and that rule together, and says nothing of any one energy's accuracy. The simpler comparisons of rates that are given here weren't tested themselves, and neither they nor the methods' agreement should be read as a forecast of whether or where a film grows. Each surface is one small, ideal patch, which is taken to stay as it is. A rate is that of the most reactive site that was found, however scarce, so a face with few such sites can seem as reactive as one with many. Steps, grain boundaries, dirt, later reactions, the precursor's decomposition in the gas and the growth of nuclei are left out, so a ratio of first steps' rates isn't a film's selectivity. This method's transition states missed our check against measurements: r²SCAN+rVV10 put 18 of 19, mostly of small molecules on silicon and metals, lower against the gas than experiments do, and was off by 0.38 eV on average (76% of their mean size, or 3.7 decades in a rate at 250 °C), and rev-vdW-DF2 by 0.30 eV (59%). A second check judged r²SCAN+rVV10's mean errors by pass marks that we fixed beforehand. Its measurements are mostly of small molecules, and its desorptions mostly of weakly bound ones, near 200 K. The 55 free-energy barriers to desorption from metals were 22% off, mostly too high, which passes, but is no better than guessing one value for all (rev-vdW-DF2 was 30% off, mostly too low, and misses). Without Au and Ag r²SCAN+rVV10's error is 32%, which would miss. The 31 on bare oxides and graphite were 18% off, which passes (rev-vdW-DF2 was 29% off, and misses). The 20 prefactors of desorption were 1.5 decades off, mostly too high, which only just passes, but is no better than guessing one value for all. The 16 free-energy barriers to a first reaction on metals were 26% off, mostly too low, which misses (rev-vdW-DF2 was 26% off, mostly too low, and misses). The 14 free-energy barriers to a layer's decomposition on metals were 51% off, mostly too high, which misses, and is no better than guessing one value for all (rev-vdW-DF2 was 50% off, and misses). The worst was four times too high, in a perfect layer that left its fragments no free site, and 3 more layers gave no value. The 10 chances that a precursor reacts at a collision were 4.2 decades off, too high in 8, which misses, and is no better than guessing one value for all (rev-vdW-DF2 was 4.0 decades off, too high in 8, and misses). About half of those references are our estimates from the dose that saturates a face, whereas the calculation is for its best site. The 12 chances that H₂ or CH₄ reacts at a collision with a metal were 1.6 decades off, too high in 12, which passes (rev-vdW-DF2 was 1.0 decades off, too high in 10, and passes). The 43 full layers' densities were 27% off, which misses. On metals the outcome was right for 42 of 43 molecules that react on heating, and 18 of 27 that leave whole, which misses. Another 5 of its slowest cases hadn't ended. No rate was checked for a precursor of Mo, Ru or Hf, on a native oxide, or for any precursor on a layer.", "definitions": "Energies are electronic ones, in eV, with no zero-point term. A binding energy, a top and a reaction energy count from the surface and the molecule apart, and are negative where they lie lower. A reaction's top is its highest saddle, or what stands in for one, and its products may lie higher still. Its barrier is that top above the whole molecule's bound state, as it's given. No barrier was searched between that state and the gas or a path's start, so the desorption barrier is taken as the binding's size. A reaction's values are those of the site where its path was followed, and its product may lie lower at another. A table of the fastest reaction's rates takes each method's own fastest at each temperature. A star marks what is bound to the surface, and ·H a molecule or ligand that has taken up a hydrogen.", "rates": {"about": "Rates are by transition-state theory, from each named method's energies on r²SCAN+rVV10's structures, with a value for each temperature. The spread is the range of the methods' logarithms. rev-vdW-DF2 and optB88-vdW are close kin, so their agreement shows little. Gases are ideal, with their translation, rigid rotation, symmetry number and spin. Calculated vibrations are r²SCAN+rVV10's harmonic ones, of the whole molecule and of the surface's light atoms that it engages. A small imaginary one counts as real, and any under 50 cm⁻¹ is raised to that. Estimated vibrations come from a rule of ours, which turns a gas's rigid motions into soft vibrations and is fitted to calculated ones, so their prefactors are only typical ones. On 919 calculated states, most of them outside that fit, it misses the free energy's thermal part by 12% on average (about 13-fold in a rate at 280 °C), and by far more with bulky ligands, so it's shifted to match a like calculated state where there is one. Every site is taken to cover 0.2 nm², to match the calculated one, to ignore its neighbours and to trap each molecule that strikes it while it's empty. Desorption follows from that by detailed balance. “At once” marks a constant over kT/h, about 10¹³ s⁻¹, where this theory fails and no spread is given. A reaction's rate is how fast an unreacted site is converted for good, if that were its only reaction. A product can fall back until its by-product leaves, or until a further step uses it up, which is assumed to take a second. Only the time that a site spends unreacted is counted, so a rate can exceed that step's. A reaction with no barrier, whose product lies below the bound molecule, is taken straight from the gas, with no wait as that molecule, so its rate is an upper limit. An H atom that splits off an arriving molecule on a metal is assumed not to return. The rate includes the wait for a molecule, so it can't exceed the collisions, and methods that all reach that limit may still differ on the barrier. Tunnelling, other conformers and a weakly bound molecule's free gliding are left out, so the spread isn't the whole error. These are single steps on an ideal face, and not rates of growth.", "celsius": [150, 250, 350], "pressures_Pa": {"precursor": 10}}, "surfaces": {"Cu(111)": {"is": "bare Cu(111)", "work_function_eV": {"r²SCAN+rVV10": 4.94}}, "bare HfO₂": {"is": "bare amorphous HfO₂", "note": "This is one patch of 1.2 nm² of one glass, whose sites differ from each other and from other patches'.", "slab's_band_edges_from_the_vacuum_eV": {"r²SCAN+rVV10": {"highest_filled": -7.09, "lowest_empty": -2.8}, "HSE06-D3(BJ)": {"highest_filled": -7.79, "lowest_empty": -2.43}}}}, "precursor_on_the_clean_surfaces": {"Cu(111)": {"cell": "1.48 nm², 108 atoms before the gas, 3×3 k-points and 540 eV", "whole_molecule": {"held_by": "no bond or hydrogen bond, going by distances", "shortest_distances_Å": {"its H to the face's Cu": 1.98}, "bader_charge_of_the_bound_molecule_e": 0.03, "binding_energy_eV": {"r²SCAN+rVV10": -1.19, "rev-vdW-DF2": -0.87, "optB88-vdW": -1.08, "spread": "0.32 eV (27%)"}, "vibrations": "calculated", "desorption": {"log10_prefactor_per_second_at_250_C": 18.1, "log10_rate_constant_per_second": {"r²SCAN+rVV10": [4.6, 7.2, 9.0], "rev-vdW-DF2": [8.3, 10.2, 11.5], "optB88-vdW": [5.9, 8.3, 9.8], "spread": [3.7, 3.0, 2.5]}}}, "fastest_reaction_by_r²SCAN+rVV10_at_250_C": {"equation": "Hf(MeCp)₂Me(OMe) → C₁₄H₁₉HfO* + H*, by C–H scission", "doubts": ["Some of these results are doubtful; see the notes after them."], "sort": "scission of one of its C–H bonds", "lengths_at_its_top_Å": {"C–H, parting": 1.7}, "bader_charge_of_the_gas's_atoms_at_its_end_e": -0.62, "barrier_eV": {"r²SCAN+rVV10": 1.13, "rev-vdW-DF2": 1.34, "optB88-vdW": 1.42, "spread": "0.29 eV (26%)"}, "reaction_energy_eV": {"r²SCAN+rVV10": -1.23, "rev-vdW-DF2": -0.53, "optB88-vdW": -0.6, "spread": "0.70 eV (57%)"}, "vibrations": "calculated", "log10_prefactor_per_second_at_250_C": 10.9, "notes_on_the_results": {"doubts": ["By r²SCAN+rVV10 at 250 °C its H could return within a second, so its rate holds only if that H is carried off.", "Its reaction energy is that of a lower form of the product, to which no way was calculated."]}}, "log10_rate_of_the_fastest_reaction_per_site_per_second": {"r²SCAN+rVV10": [-1.3, -1.9, -2.1], "rev-vdW-DF2": [-7.6, -6.8, -6.2], "optB88-vdW": [-6.1, -5.6, -5.2], "spread": [6.3, 4.9, 4.1]}, "other_reactions": [{"equation": "Hf(MeCp)₂Me(OMe) → Hf(MeCp)₂(OMe)* + Me*", "doubts": ["Some of these results are doubtful; see the notes after them."], "r²SCAN+rVV10": {"reaction_energy_eV": -1.2}, "notes_on_the_results": {"doubts": ["Its top is a constrained structure, and no saddle.", "At 250 °C its product mostly falls back."]}}]}, "bare HfO₂": {"cell": "1.19 nm², 93 atoms before the gas, 1×1 k-points and 540 eV", "doubts": ["Some of these results are doubtful; see the notes after them."], "whole_molecule": {"held_by": "1 bond between its O and the face's Hf, 2 bonds between its Hf and the face's O and 1 bond between its C and the face's Hf", "shortest_distances_Å": {"its O to the face's Hf": 2.02, "its Hf to the face's O": 2.14, "its C to the face's Hf": 2.52}, "its_most_stretched_bond": "Hf–C, by 57%", "bader_charge_of_the_bound_molecule_e": 0.06, "binding_energy_eV": {"r²SCAN+rVV10": -2.87, "rev-vdW-DF2": -2.34, "optB88-vdW": -2.79, "HSE06-D3(BJ)": -3.06, "ωB97M-V": -3.09, "spread": "0.75 eV (26%)"}, "vibrations": "calculated", "desorption": {"log10_prefactor_per_second_at_250_C": 20.4, "log10_rate_constant_per_second": {"r²SCAN+rVV10": [-12.6, -6.3, -2.0], "rev-vdW-DF2": [-6.3, -1.2, 2.3], "optB88-vdW": [-11.7, -5.5, -1.4], "HSE06-D3(BJ)": [-14.9, -8.2, -3.6], "ωB97M-V": [-15.3, -8.5, -3.8], "spread": [9.0, 7.3, 6.1]}}}, "fastest_reaction_by_r²SCAN+rVV10_at_250_C": {"equation": "Hf(MeCp)₂Me(OMe) → Hf(MeCp)₂(OMe)* + Me*", "doubts": ["Some of these results are doubtful; see the notes after them."], "sort": "scission of its Hf–Me bond", "bader_charge_of_the_gas's_atoms_at_its_end_e": 0.13, "reaction_energy_eV": {"r²SCAN+rVV10": -2.94, "rev-vdW-DF2": -2.38, "optB88-vdW": -2.75, "HSE06-D3(BJ)": -3.2, "ωB97M-V": -3.12, "spread": "0.82 eV (28%)"}, "vibrations": "calculated", "notes_on_the_results": {"doubts": ["No barrier was found on the path to its product, so its rate is an upper limit."]}}, "log10_rate_of_the_fastest_reaction_per_site_per_second": {"r²SCAN+rVV10": [4.1, 4.1, 4.0], "rev-vdW-DF2": [4.1, 4.0, 1.3], "optB88-vdW": [4.1, 4.1, 3.8], "HSE06-D3(BJ)": [4.1, 4.1, 4.0], "ωB97M-V": [4.1, 4.1, 4.0], "spread": [0.0, 0.1, 2.7]}, "notes_on_the_results": {"doubts": ["The bound molecule comes within 2.9 Å of its periodic image, so its energy includes that contact.", "The bound molecule has a bond far longer than in the gas (Hf–C, by 57%), so it's only loosely called whole. Its binding, and the barriers that count from it, are those of a molecule that has already opened or partly come apart."]}}}, "comparison": {"about": "These are calculated steps on ideal slabs, and no forecast of whether or where a film grows, even where the methods agree. A rule that we built on such steps called 22 of 50 published cases of selective deposition rightly (44%), where always saying “no selectivity” gets 25. What follows comes from the same states as the rates above. The precursor's uptake is how often an empty site gains it for at least a second. Where the bound molecule stays that long, every collision is assumed to count, less any that a calculated saddle before that state turns back. Otherwise it's the collisions times the chance of its likeliest reaction that leaves its central atom there. It has a range where a product can fall back or carry that atom off, or where the whole molecule, if it ignored its neighbours, would fill most sites but leaves within a second, as the further step that uses that state up takes a second or no time. Where r²SCAN+rVV10 has a by-product leave within that second, its calculated exit is the further step, and gives no range.", "log10_of_the_precursor's_uptake_on_Cu(111)_over_that_on_bare HfO₂": {"r²SCAN+rVV10": ["-5.3 to -0.1", "-5.9 to -0.9", "-6.1 to -1.9"], "rev-vdW-DF2": ["-11.7 to -3.4", "-10.9 to -4.2", "-10.3 to -1.9"], "optB88-vdW": ["-10.3 to -2.1", "-9.7 to -3.1", "-9.3 to -3.7"], "spread": [6.4, 5.0, 4.2]}, "at_250_C": "By r²SCAN+rVV10, on Cu(111) the precursor is taken up by reacting (Hf(MeCp)₂Me(OMe) → C₁₄H₁₉HfO* + H*, by C–H scission), at about 10^-2 s⁻¹, or at very roughly 10^3 s⁻¹ if the product of another path (Hf(MeCp)₂Me(OMe) → Hf(MeCp)₂(OMe)* + Me*), which can fall back, is used up at once. On Cu(111) that holds only if the H that it loses doesn't return. On bare HfO₂ the precursor binds by 2.9 eV and stays, and is assumed to be taken up at every collision, which is an upper limit, as any barrier on its way in is left out. On bare HfO₂ its bound state already has a bond far longer than in the gas, and so is partly reacted. Its calculated uptake is left undecided between the two by r²SCAN+rVV10, but at least tenfold faster on bare HfO₂ by rev-vdW-DF2 and optB88-vdW."}, "run_times": {"about": "Measured hours of all the calculations that this pair draws on, most of which other records share. A card is a GPU.", "programs": ["dft", "dft", "PET-MAD-S 1.6.0", "dft-python", "simple-dftd3 1.7"], "r²SCAN+rVV10": {"core_hours": 1772.76}, "rev-vdW-DF2": {"core_hours": 73.3}, "optB88-vdW": {"core_hours": 60.04}, "HSE06-D3(BJ)": {"core_hours": 20.98}, "ωB97M-V": {"core_hours": 136.77, "card_hours": 0.01}, "searches, and other runs": {"core_hours": 213.08, "card_hours": 0.06}}}